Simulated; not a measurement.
{"formula": "NiPd3Ga", "space_group": "C2/m", "property": "relaxed structure and formation energy", "method": {"name": "r²SCAN", "program": "dft", "known_error": "On magnetic metals in our tests, it missed measured formation enthalpies by 0.08 eV per atom and volumes by 2% on average. Its competing phases and elements may have used any of our builds. Put on one zero, their energies agreed within 0.13 meV per atom in nine of ten, but about one magnetic run in fifty ended in another state."}, "notes": ["A learned potential took the relaxation's first steps, and DFT finished it. No distortion of lower symmetry was looked for, except any that an order of spins or orbitals brings, so the crystal may be unstable against one.", "The hull is built from a list of measured and predicted phases of these elements, in the same method. Most of those were relaxed by a learned potential and then loosely by DFT, which in a few left the potential's cell as it was.", "In our tests the cohesive energies of 22 transition metals missed by 0.4 eV per atom on average, and a compound carries its elements' errors in proportion.", "The states at the Fermi level are averaged over about 0.1 eV.", "A label such as Pd1 counts that element's sites, in the structure's order.", "Our list of phases has no other structure of this formula, so none was compared.", "r²SCAN can give a metal moments that are too large, or that the real one lacks, and can choose the wrong order."], "caution": "Some of these results are doubtful; see the notes after them.", "values": {"formation_energy_eV_per_atom": -0.32, "energy_above_hull_meV_per_atom": 85, "cohesive_energy_eV_per_atom": 4.28, "band_gap_eV": 0.0, "states_at_fermi_level_per_eV_per_atom": 0.55, "unenhanced_sommerfeld_coefficient_mJ_per_K2_per_mol_of_atoms": 1.3, "density_g_per_cm3": 10.69, "volume_Å3_per_atom": 13.91, "magnetic_order": "ferromagnetic", "kind_of_order_is_decided_in_this_method": false, "net_moment_μB_per_formula_unit": 1.12, "dimensions_of_bonding": 3, "is_polar": false, "nearest_neighbours_Å": {"Ni–Ni": 2.42, "Pd–Ga": 2.54}, "neighbours": {"Ni": "4 Ni (2 at 2.42 and 2 at 2.82 Å) and 7 Pd at 2.54 to 2.69 Å", "Pd1": "1 Ga at 2.54 Å, 2 Ni at 2.54 Å and 9 Pd at 2.73 to 2.93 Å [cuboctahedron]", "Pd2": "4 Ga (2 at 2.62 and 2 at 2.69 Å), 2 Ni at 2.64 Å and 7 Pd at 2.82 to 2.93 Å", "Pd3": "4 Ga (2 at 2.61 and 2 at 2.70 Å), 3 Ni (2 at 2.63 and 1 at 2.69 Å) and 6 Pd at 2.80 to 2.91 Å", "Ga": "9 Pd at 2.54 to 2.70 Å and 2 Ga at 2.82 Å"}, "shortest_distances_of_other_pairs_Å": {"Ni–Ga": 3.34}, "lowest_mixture_of_other_formulas": [{"formula": "Pd13Ga5", "space_group": "C2/m", "share_of_atoms": 0.6, "formation_energy_eV_per_atom": -0.558, "structure_is_from": "the Materials Project"}, {"formula": "Pd5Ga", "space_group": "Pnma", "share_of_atoms": 0.2, "formation_energy_eV_per_atom": -0.351, "structure_is_by_analogy": true}, {"formula": "Ni", "share_of_atoms": 0.2}], "energy_above_that_mixture_meV_per_atom": 85}, "structure": {"cell": {"a": 14.655, "b": 2.818, "c": 6.932, "beta": 103.69}, "sites": [["Ni", "4i", 0.2157, 0, 0.3594], ["Pd", "4i", 0.1971, 0, 0.8441], ["Pd", "4i", 0.4021, 0, 0.9118], ["Pd", "4i", 0.4036, 0, 0.4928], ["Ga", "4i", 0.0189, 0, 0.7606]], "relaxed_in": "r²SCAN", "before_relaxation": {"source": "a calculated one from the Alexandria database", "space_group": "C2/m", "cell": {"a": 14.851, "b": 2.847, "c": 6.968, "beta": 103.49}, "sites": [["Ni", "4i", 0.2151, 0, 0.3621], ["Pd", "4i", 0.1968, 0, 0.8441], ["Pd", "4i", 0.4019, 0, 0.9117], ["Pd", "4i", 0.4035, 0, 0.4937], ["Ga", "4i", 0.019, 0, 0.761]]}}, "notes_on_the_results": {"notes": ["The formation energy is relative to ferromagnetic fcc Ni, fcc Pd (ferromagnetic in r²SCAN, unlike the real metal; the moments lower that metal by about 10 meV per Pd atom) and α-Ga.", "The magnetic order is undecided, since the lowest states are too close to rank with confidence."]}, "run_times": {"relaxation_and_ground_state": ["The learned potential PET-OMat, first guess at the structure, which DFT may not use (10 atoms): 10 s on 4 vCPUs (AMD EPYC).", "r²SCAN single point, 2 runs (10 atoms): 20 s (240 k-points, light settings) and 36 s (80 k-points, spin-polarised) on 4 vCPUs (Intel Xeon).", "r²SCAN single point, 18 runs (spin-polarised): from 12 s (10 atoms, 300 k-points, light settings) to 2.6 min (40 atoms, 100 k-points, light settings) on 16 vCPUs, summing to 13 min.", "r²SCAN relaxation, 3 runs (spin-polarised): from 48 s (10 atoms, 360 k-points, 6 steps) to 1.8 min (20 atoms, 324 k-points, 5 steps) on 16 vCPUs (Intel Xeon), summing to 3.5 min.", "r²SCAN single point with band energies (10 atoms, 648 k-points, bands at 414 k-points, spin-polarised): 38 s on 16 vCPUs (AMD EPYC).", "Together these used 4.7 vCPU-hours."]}}